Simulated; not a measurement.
{"formula": "C14H19NO4", "space_group": "P2_1", "property": "Bader charges", "method": {"name": "r²SCAN+rVV10, with Bader's analysis of the density", "program": "our DFT code", "known_error": "In our tests on over 100 crystals, our DFT code's and VASP's mean charges of an element differed by 0.01 e in the median, and by about 0.3 e at most, in perchlorates, where our DFT code's match a calculation with all the electrons."}, "notes": ["Sites are numbered by element in the order of the structure's list, and are given only where an element's atoms differ by 0.05 e or more.", "A Bader charge is not an oxidation state: in a salt it's usually smaller, and in an alloy it also counts how the atoms share the space.", "Our own script averages the atoms' charges, and gives any maximum of the density on a bond between two like atoms of a non-metal or metalloid to those atoms.", "The remaining notes are on the crystal's structure and ground state.", "In a crystal of molecules, the gap in r²SCAN+rVV10 was typically 35 to 45% narrower than by G₀W₀ in our tests."], "values": {"mean_charges_e": {"C": 0.28, "H": 0.12, "O": -1.23, "N": -1.31}, "charges_of_unlike_sites_e": {"C1": 0.55, "C2": 1.54, "C3": 1.68, "C4": -0.03, "C5": 0.37, "C6": -0.05, "C7": -0.03, "C8": -0.02, "C9": 0.01, "C10": -0.04, "C11": 0.07, "C12": -0.03, "C13": -0.02, "C14": -0.04, "H1": 0.06, "H2": 0.66, "H3": 0.12, "H4": 0.63, "H5": 0.08, "H6": 0.47, "H7": 0.01, "H8": 0.05, "H9": 0.0, "H10": 0.01, "H11": -0.01, "H12": 0.04, "H13": 0.0, "H14": 0.02, "H15": 0.01, "H16": 0.0, "H17": 0.01, "H18": 0.04, "H19": 0.07, "O1": -1.27, "O2": -1.22, "O3": -1.24, "O4": -1.19}, "mean_basin_volumes_Å3": {"C": 9.0, "H": 6.1, "O": 17.4, "N": 12.8}}, "structure": {"cell": {"a": 8.412, "b": 8.421, "c": 9.46, "beta": 99.58}, "sites": [["C", "2a", 0.0227, 0, 0.4621], ["C", "2a", 0.0523, 0.0933, 0.3313], ["C", "2a", 0.1181, 0.9239, 0.0142], ["C", "2a", 0.1488, 0.4369, 0.5686], ["C", "2a", 0.1692, 0.0663, 0.1092], ["C", "2a", 0.1906, 0.3208, 0.6736], ["C", "2a", 0.2647, 0.4938, 0.4921], ["C", "2a", 0.3299, 0.4033, 0.1248], ["C", "2a", 0.3453, 0.1047, 0.0999], ["C", "2a", 0.3462, 0.2598, 0.6982], ["C", "2a", 0.4128, 0.2507, 0.1848], ["C", "2a", 0.4216, 0.4354, 0.5194], ["C", "2a", 0.4064, 0.7593, 0.8151], ["C", "2a", 0.4618, 0.3172, 0.6216], ["H", "2a", 0.033, 0.0839, 0.5518], ["H", "2a", 0.0631, 0.8622, 0.8192], ["H", "2a", 0.0896, 0.1653, 0.0723], ["H", "2a", 0.1083, 0.8113, 0.5656], ["H", "2a", 0.1014, 0.2769, 0.735], ["H", "2a", 0.1907, 0.9157, 0.2897], ["H", "2a", 0.2021, 0.4059, 0.1326], ["H", "2a", 0.2306, 0.5834, 0.4102], ["H", "2a", 0.3413, 0.419, 0.012], ["H", "2a", 0.3543, 0.1211, -0.0132], ["H", "2a", 0.3846, 0.5069, 0.1835], ["H", "2a", 0.3772, 0.1667, 0.7771], ["H", "2a", 0.3932, 0.2356, 0.2958], ["H", "2a", 0.345, 0.6522, 0.7692], ["H", "2a", 0.3527, 0.8608, 0.7528], ["H", "2a", 0.3818, 0.7716, 0.9247], ["H", "2a", 0.4189, 0.0009, 0.1375], ["H", "2a", 0.4171, 0.7687, 0.3593], ["H", "2a", 0.5124, 0.4798, 0.4604], ["O", "2a", 0.0185, 0.7222, 0.6976], ["O", "2a", 0.0917, 0.9607, 0.8764], ["O", "2a", 0.1085, 0.7905, 0.0612], ["O", "2a", 0.1393, 0.8781, 0.4894], ["N", "2a", 0.1493, 0.0237, 0.2534]], "relaxed_in": "r²SCAN+rVV10", "starting_structure": "a measured one from the Crystallography Open Database"}, "ground_state": {"method": "r²SCAN+rVV10", "program": "our DFT code", "energy_above_hull_meV_per_atom": 133, "magnetic_order": "none"}, "notes_on_the_results": {"notes": ["The remaining notes are on the crystal's structure and ground state.", "Its volume ends 6% smaller than in the measured structure from which it began. The calculation leaves out thermal and zero-point expansion."]}, "run_times": {"this_property": ["Our DFT code, r²SCAN+rVV10 single point with Bader charges (76 atoms, 60 k-points): 87 s on 16 vCPUs (Intel Xeon)."]}}